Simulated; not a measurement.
{"formula": "BiMnO4", "space_group": "I4_1md", "property": "magnetic ordering temperature, exchange couplings and magnons", "method": {"name": "r²SCAN linear response, with a classical Monte Carlo", "program": "The DFT code and UppASD 6.0.2", "known_error": "For each of ten metals of 3d elements in our tests, it gave too high an ordering temperature, by a factor of up to two, and for SrFeO₃ by four."}, "notes": ["These values belong to the calculated collinear order, which may well not be the real one, and another order would have others.", "The spins are turned slightly, with all the electrons free to relax, and the energy is mapped on E = −Σ J e·e over pairs of unit vectors, so a positive J favours parallel spins.", "The response is on a k-mesh of 729 points, with 132 empty bands and a smearing of 0.1 eV.", "The response leaves out the U with which the crystal was relaxed.", "The model leaves out anisotropy, which can hold a collinear order against a small gain.", "The Curie–Weiss temperature is much rougher than an ordering temperature, and can have the wrong sign where couplings compete.", "A coupling's neighbours are the number of such pairs that an atom of its first site has, on average.", "The values leave out spin–orbit coupling.", "The remaining notes are on the crystal's structure and ground state.", "r²SCAN+U can choose the wrong magnetic order, or give one to a crystal that really has none."], "caution": "Some of these results are doubtful; see the notes after them.", "structure": {"cell": {"a": 6.835, "c": 6.285}, "sites": [["Mn", "4a", 0, 0, 0], ["Bi", "4a", 0, 0, 0.4889], ["O", "8b", 0, 0.1886, 0.7573], ["O", "8b", 0, 0.1915, 0.2268]], "relaxed_in": "r²SCAN+U (U = 1.7 eV on Mn)", "starting_structure": "a guess, made by putting other elements into a structure that a learned potential had relaxed, and scaling its cell"}, "values": {"curie_temperature_K": null, "mean_field_temperature_K": null, "curie_weiss_temperature_K": 367, "model_keeps_the_order": false, "magnon_bandwidth_meV": null, "mean_spins_with_what_they_induce_μB": {"Mn": 3.83}, "chief_couplings": [{"pair": "Mn–Mn", "distance_Å": 3.76, "neighbours": 4, "J_meV": 33.2}, {"pair": "Mn–Mn", "distance_Å": 5.82, "neighbours": 4, "J_meV": -10.5}, {"pair": "Mn–Mn", "distance_Å": 6.83, "neighbours": 2, "J_meV": 3.3}, {"pair": "Mn–Mn", "distance_Å": 6.83, "neighbours": 2, "J_meV": 0.1}]}, "ground_state": {"method": "r²SCAN+U", "program": "dft", "energy_above_hull_meV_per_atom": 135, "magnetic_order": "ferromagnetic", "kind_of_order_is_decided_in_this_method": false}, "notes_on_the_results": {"notes": ["An oxide or a halide without a gap is often a false metal, whose couplings can be far from the real crystal's.", "In this calculation it is a metal.", "All of one atom's couplings add up to: Mn +94.8 meV. The model fades them out between 7 and 14 Å, and each sum is of the faded ones, though the chief couplings are given whole.", "Cooled in UppASD, the model ends in a spiral with a period of about 13 Å, 18 meV per spin below this order. That gain is 28.1% of the cooled state's energy. In that state the Mn–Mn pairs at 3.76 Å that are parallel in this order have a mean cosine of +0.71, and the Mn–Mn pairs at 5.82 Å that are parallel in this order have a mean cosine of −0.71.", "In a classical Monte Carlo (UppASD) the cooled state orders at 300 K, against 510 K in mean field. Since that state isn't the collinear order that was calculated, neither of its temperatures is given as a value. Couplings from small turns may not hold so far from the calculated order, so they suggest only that turning some spins would lower it.", "The remaining notes are on the crystal's structure and ground state.", "The crystal comes out as a metal with its U, which suits insulators: a U favours moments, and an order of charges or orbitals that would open a gap can be missed."]}, "run_times": {"this_property": ["r²SCAN single point (12 atoms, 5×5×5 k-mesh, spin-polarised, light settings): 23 s on 4 vCPUs (AMD EPYC).", "r²SCAN single point with exchange couplings (12 atoms, 9×9×9 k-mesh, spin-polarised): 14 min on 16 vCPUs (AMD EPYC).", "UppASD, classical Heisenberg Monte Carlo temperature scan with the model's ground state (2 spins and 140 couplings per cell, supercells of some thousands of spins): 27 s on 16 vCPUs (AMD EPYC).", "Together these used 3.9 vCPU-hours."]}}